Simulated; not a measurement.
{"formula": "Ba3MnSb2O9", "space_group": "C2/c", "property": "lattice thermal conductivity", "of": {"temperature_K": 600}, "method": {"name": "the phonons' Boltzmann equation with three-phonon, four-phonon and isotope scattering but none by spins, and wave-like tunnelling between branches, on forces from r²SCAN+U", "program": "The DFT code, phono3py 4.13 and FourPhonon 1.3, with our own scripts for the force constants", "known_error": "In our tests near 300 K, some in PBEsol, crystals that were too anharmonic for this method or had imaginary modes came out at 0.3 to 4 times the measured value."}, "notes": ["The crystal is taken as perfectly ordered, and any mixing of its elements on one kind of site, as in a solid solution, would usually lower the conductivity, and greatly if their masses differ widely.", "The forces are those of the antiferromagnetic state that was calculated, at 0 K. Heat that the spins carry is left out, and so is their scattering of phonons. That scattering would lower the lattice's part, above all where the spins are disordered. In our test at 300 K, MnF₂, MnO and MnTe, and NiO and Fe₂O₃ with a U, came out at 0.7 to 1.4 times their measured conductivities, but Cr₂O₃ at 3.4 times.", "An element's sites are numbered in the order in which the structure lists them.", "Wavevectors q are in the reciprocal axes of the conventional cell.", "The values leave out spin–orbit coupling.", "The remaining notes are on the crystal's structure and ground state.", "In our tests on oxides of divalent Mn or Ni, the gap in r²SCAN with a U was mostly too narrow, by up to 1.8 eV.", "r²SCAN+U can choose the wrong magnetic order, or give one to a crystal that really has none."], "caution": "Some of these results are doubtful; see the notes after them.", "structure": {"cell": {"a": 5.917, "b": 10.242, "c": 14.63, "beta": 90.76}, "sites": [["Ba", "4e", 0, 0.0014, 0.25], ["Ba", "8f", 0.0052, 0.333, 0.5889], ["Mn", "4a", 0, 0, 0], ["Sb", "8f", 0.0087, 0.3337, 0.1526], ["O", "4e", 0, 0.4813, 0.25], ["O", "8f", 0.0188, 0.171, 0.0858], ["O", "8f", 0.2245, 0.4144, 0.4219], ["O", "8f", 0.2209, 0.2602, 0.2555], ["O", "8f", 0.2382, 0.0855, 0.9076]], "relaxed_in": "r²SCAN+U (U = 1.7 eV on Mn)", "starting_structure": "a calculated one from the Materials Project"}, "values": {"conductivity_W_per_m_K": null}, "ground_state": {"method": "r²SCAN+U", "program": "dft", "energy_above_hull_meV_per_atom": 0, "magnetic_order": "antiferromagnetic"}, "notes_on_the_results": {"notes": ["The conductivity isn't settled, since at 600 K the calculated widths of its phonons are on average 8.2% of their frequencies, and we trust this perturbation theory only up to 8%. Without four-phonon scattering, whose calculated rates are unsure once they are so high, the mean width would be 5.3%. The fitted force constants give no imaginary phonon.", "The solution itself came to 1.10 W/(m K), as a mean over directions. That and the figures below may be far off, and count as no values. In our tests, crystals that were too anharmonic mostly came out at 0.4 to 0.9 times their measured conductivities, but CuI at 4 times. The force constants were fitted to the forces in 36 randomly displaced supercells, with Born charges found by perturbation theory with PBEsol+U, on the crystal as relaxed in that, with a U of 3.9 eV on Mn.", "By direction, the solution came to 1.08 W/(m K) along a, 1.07 along b and 1.14 along c.", "The heat capacity is 2.65 MJ/(m³ K). In displacements as large as classical thermal motion's, the cubic forces are 24% of the harmonic ones. The strongest bonds set that figure, which says little of a loosely held atom. Over all the modes, most of which carry little heat, the phonons' widths are on average 8.2% of their frequencies, and would be 5.3% without four-phonon scattering. Four-phonon collisions make 31% of the scattering of those that carry the heat.", "Half of the heat is carried by phonons below 65 cm⁻¹, and nine tenths below 399, in a spectrum that reaches 735. Half is carried by free paths of over 1.6 nm, in modes that hold 2.2% of the heat capacity. Half is carried by phonons that are faster than 2.2 km/s, and half by those that live longer than 0.91 ps. These medians follow whichever modes still carry the heat, so more scattering can raise them.", "By frequency, in steps of 100 cm⁻¹ from zero, the shares of the heat are 60, 13, 7, 9, 4 and 4%, with 2% above 600. By branch, counted from the lowest at each wavevector, the first 6 carry 13, 19, 5, 6, 2 and 4%, and the other 84 together 51%.", "These are the 8 modes with the largest shares of the heat on this mesh of 210 wavevectors, each with its number of equivalent wavevectors, its frequency, speed and lifetime, and their joint share: branch 4 at q = (1/7, 0, 0), ×2, 42 cm⁻¹, 5.0 km/s, 3.8 ps, 3.2%; branch 3 at q = (0, 1/5, 0), ×2, 35 cm⁻¹, 5.2 km/s, 3.4 ps, 2.3%; branch 2 at q = (1/7, 0, 0), ×2, 24 cm⁻¹, 2.9 km/s, 7.7 ps, 2.3%; branch 2 at q = (0, 1/5, 0), ×2, 19 cm⁻¹, 2.9 km/s, 11 ps, 2.2%; branch 6 at q = (0, 0, 1/3), ×2, 43 cm⁻¹, 5.3 km/s, 2.2 ps, 2.1%; branch 2 at q = (0, 1/5, 1/3), ×4, 32 cm⁻¹, 3.1 km/s, 3.8 ps, 1.9%; branch 2 at q = (1/7, 1/5, 0), ×4, 30 cm⁻¹, 2.7 km/s, 4.4 ps, 1.7%; branch 2 at q = (1/7, 1/5, −1/3), ×4, 38 cm⁻¹, 2.9 km/s, 3.4 ps, 1.4%. The modes nearest Γ also stand for the longer waves that the mesh misses, so their shares, and those of the lowest frequencies, depend on the mesh. The four-phonon rates are sampled at random, so the lifetime and share of a mode that is scattered mostly that way can be far off.", "It would be 30% higher without four-phonon scattering, the same with one isotope of each element, and 1% lower by relaxation times, which treat every collision as resisting the flow. Tunnelling between modes gives 50% of it, or 0.55 W/(m K), which is left out of the shares of the heat above. Our own correction for the longest sound waves, which phono3py's mesh samples poorly, gives 6% of the conductivity. In grains of 100 nm, whose walls scatter every phonon, it is 1.07 W/(m K), or 97% as much. That includes 0.55 W/(m K) of tunnelling, which was calculated again with the walls' scattering added to the modes' widths. Of the heat in those grains, tunnelling aside, half is carried below 70 cm⁻¹ and nine tenths below 422, and the lowest three branches carry 35%. With tunnelling, the conductivity within such a grain is 1.04 W/(m K) along a, 1.03 along b and 1.12 along c. Tunnelling isn't calculated again for the mean values without four-phonon scattering and with one isotope of each element, but is held at 0.55 W/(m K).", "By the fitted force constants, the lowest optical mode at Γ is 26 cm⁻¹, with 80% of its kinetic energy on O (37% on O3 and 24% on O2) and 11% on Sb; and the lowest mode of the waves that double the cell, at q = (0, 0, 1/2), is 26 cm⁻¹, moving the atoms mostly along b, with 47% of its kinetic energy on Ba (33% on Ba2 and 15% on Ba1), 25% on Sb and 20% on O. Under 40 cm⁻¹ the fit can be off by tens of cm⁻¹, and can hide a weak instability. A mode can be low because its atoms are heavy, so these shares needn't show which atom is held most loosely.", "At 600 K its phonons are strongly damped. Heat then also shifts their frequencies, which is left out, and can change the value by a third or more.", "A separate calculation of its harmonic spectrum, by frozen waves, found no imaginary mode at its own wavevectors.", "The remaining notes are on the crystal's structure and ground state.", "A non-collinear magnetic order, of which none was calculated, is likely to be lower."]}, "run_times": {"this_property": ["Drawing of randomly displaced supercells: 6 s on 4 vCPUs (AMD EPYC).", "r²SCAN+U single point, 40 runs (spin-polarised): from 29 s (180 atoms, 1 k-point) to 3.4 min (180 atoms, 2×2×2 k-mesh) on 16 vCPUs, summing to 56 min.", "PBEsol+U single point, 2 runs (60 atoms, spin-polarised): 23 s (12 k-points) and 52 s (48 k-points) on 16 vCPUs (AMD EPYC).", "PBEsol+U relaxation (60 atoms, 12 k-points, spin-polarised, 8 steps): 39 s on 16 vCPUs (AMD EPYC).", "PBEsol+U single point with band energies, 2 runs (60 atoms, 48 k-points, spin-polarised): 62 s (bands at 5 k-points) and 1.8 min (bands at 46 k-points) on 16 vCPUs (AMD EPYC).", "PBEsol+U DFPT permittivity and Born charges with their ground state (60 atoms, 24 k-points, further k-points of its own for the field's response, spin-polarised): 4.5 min on 16 vCPUs (AMD EPYC).", "phono3py and FourPhonon, phonon Boltzmann transport with three-phonon scattering and randomly sampled four-phonon processes, after a fit of force constants to given forces (30 atoms, 210 three-phonon q-points): 14 min on 16 vCPUs (AMD EPYC).", "Together these used 21 vCPU-hours."]}}